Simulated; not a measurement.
{"formula": "PbSe", "space_group": "Pm-3m", "property": "optical response and colour of a metal", "method": {"name": "r²SCAN+rVV10", "program": "dft", "known_error": "In our tests on 21 metals, its reflectance near 633 nm missed the measured one by 4 percentage points in the median, but by 19 to 28 in copper, TiN and AuAl₂, and in an earlier test by 38 in VN."}, "notes": ["The spectrum is that of independent particles, without local fields or spin–orbit coupling. The free electrons' damping isn't calculated, but taken as 0.1 eV. The transitions between bands are smeared by 0.1 eV, and their lifetimes, which would smooth peaks and dips, are left out.", "A reflectance is a flat surface's at normal incidence, and the colour is that of its mirror reflection in daylight. They and ε are means over polarisations. The film is free-standing and has that mean ε, and the sunlight is AM1.5G. The sphere is far smaller than the wavelength, and a value for a range is a mean over photon energy.", "The lowest plasmon is taken as the first energy at which ε₁ rises through zero with an ε₂ under 2, or under 5 if that zero is sharp. The strongest peak of energy loss can lie far higher."], "structure": {"cell": {"a": 3.739}, "sites": [["Pb", "1a", 0, 0, 0], ["Se", "1b", 0.5, 0.5, 0.5]], "relaxed_in": "r²SCAN+rVV10", "starting_structure": "a calculated one from the Materials Project"}, "values": {"unscreened_plasma_energy_of_free_electrons_eV": 2.81, "lowest_plasmon_eV": 0.69, "interband_onset_eV": null, "width_of_clear_window_above_plasmon_eV": 0.0, "reflectance_percent": {"450 nm": 52, "550 nm": 50, "633 nm": 44, "650 nm": 44}, "permittivity_at_633_nm": {"ε1": 21, "ε2": 10}, "interband_ε2": {"0.5 eV": 5.0, "0.75 eV": 1.4, "1 eV": 3.5, "1.25 eV": 4.9, "1.5 eV": 6.1, "2 eV": 10, "3 eV": 21, "5 eV": 7.5}, "colour_CIELAB": {"L*": 76, "a*": -5, "b*": -2, "C*": 5}, "sunlight_absorbed_by_an_opaque_piece_percent": 57, "daylight_through_a_10_nm_film_percent": 20, "absorption_of_a_small_sphere_in_water_um2_per_um3": {"400 to 700 nm": 6.6, "700 to 1350 nm": 2.0}, "mean_interband_ε2_from_800_to_2500_nm": 3.7}, "ground_state": {"method": "r²SCAN+rVV10", "program": "dft", "energy_above_hull_meV_per_atom": 238, "magnetic_order": "none"}, "notes_on_the_results": {"notes": ["With the transitions between bands, the lowest plasmon lies at 0.69 eV, where the mean ε₁ rises through zero and ε₂, with the free electrons' part, is 3.7. With such a loss a zero counts only if its width is under a fifth of its energy, and this one's width is 0.11 eV, which depends on the assumed damping.", "Up to 8 eV, the mean ε₂ of the transitions between bands has local peaks of 25 at 2.5 eV, 28 at 3.8 eV and 4.9 at 7.2 eV. It is already over 1 at 0.3 eV, the lowest energy that is looked at, so no onset is given. It is over 1 at the plasmon, so no clear window, in which it would stay under 1, opens there.", "Between 0.5 and 5 eV, a small sphere of it in water absorbs with its most prominent peak at 0.65 eV, where its cross-section for each volume is 16 μm² per μm³ and ε is −2.7 + 4.3i. By 5 eV that cross-section has risen further, to 59. The sphere's plasmon needs ε₁ near −3.5 and a small ε₂.", "The remaining notes are on the crystal's structure and ground state.", "The crystal lies 238 meV per atom above another structure of this formula, a measured one (COD 9011360) in space group Fm-3m.", "Spin–orbit coupling takes the ground state's density of states at the Fermi level from 0.31 to 0.41 per eV per atom."]}, "run_times": {"this_property": ["r²SCAN+rVV10 single point with independent-particle optics (2 atoms, 1,024 k-points, 16 empty bands): 16 s on 4 vCPUs (AMD EPYC)."]}}